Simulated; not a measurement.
{"formula": "ZrMn2SiC", "space_group": "Cmcm", "property": "relaxed structure and formation energy", "method": {"name": "r²SCAN", "program": "dft", "known_error": "On magnetic metals in our tests, it missed measured formation enthalpies by 0.08 eV per atom and volumes by 2% on average. Its competing phases and elements may have used any of our builds. Put on one zero, their energies agreed within 0.13 meV per atom in nine of ten, but about one magnetic run in fifty ended in another state."}, "notes": ["A learned potential took the relaxation's first steps, and DFT finished it. No distortion of lower symmetry was looked for, except any that an order of spins or orbitals brings, so the crystal may be unstable against one.", "The hull is built from a list of measured and predicted phases of these elements, in the same method. Most of those were relaxed by a learned potential and then loosely by DFT, which in a few left the potential's cell as it was.", "In our tests the cohesive energies of 22 transition metals missed by 0.4 eV per atom on average, and a compound carries its elements' errors in proportion.", "The states at the Fermi level are averaged over about 0.1 eV.", "Our list of phases has no other structure of this formula, so none was compared.", "r²SCAN can give a metal moments that are too large, or that the real one lacks, and can choose the wrong order."], "values": {"formation_energy_eV_per_atom": -0.485, "energy_above_hull_meV_per_atom": 124, "cohesive_energy_eV_per_atom": 5.37, "band_gap_eV": 0.0, "states_at_fermi_level_per_eV_per_atom": 0.51, "unenhanced_sommerfeld_coefficient_mJ_per_K2_per_mol_of_atoms": 1.2, "density_g_per_cm3": 6.25, "volume_Å3_per_atom": 12.83, "magnetic_order": "antiferromagnetic", "kind_of_order_is_decided_in_this_method": true, "net_moment_μB_per_formula_unit": 0.0, "dimensions_of_bonding": 3, "is_polar": false, "nearest_neighbours_Å": {"Mn–C": 1.83, "Mn–Si": 2.33, "Zr–C": 2.48}, "neighbours": {"Zr": "4 C at 2.48 Å, 3 Si at 2.95 Å, 8 Mn at 3.08 Å and 4 Zr (2 at 3.45 and 2 at 3.56 Å) [2 more Mn at 3.45 Å]", "Mn": "1 C at 1.83 Å, 3 Si (2 at 2.33 and 1 at 2.35 Å), 3 Mn (2 at 2.59 and 1 at 2.70 Å) and 4 Zr at 3.08 Å", "Si": "6 Mn (4 at 2.33 and 2 at 2.35 Å) and 3 Zr at 2.95 Å", "C": "2 Mn at 1.83 Å (180° apart) and 4 Zr at 2.48 Å [CMn₂Zr₄ octahedron]"}, "shortest_distances_of_other_pairs_Å": {"Si–Si": 3.45}, "lowest_mixture_of_other_formulas": [{"formula": "ZrC", "space_group": "Fm-3m", "share_of_atoms": 0.4, "formation_energy_eV_per_atom": -1.003, "structure_is_from": "the Materials Project"}, {"formula": "Mn5Si3", "space_group": "P6_3/mcm", "share_of_atoms": 0.4, "formation_energy_eV_per_atom": -0.378, "structure_is_from": "the Materials Project"}, {"formula": "Mn3Si", "space_group": "I4/mmm", "share_of_atoms": 0.2, "formation_energy_eV_per_atom": -0.283, "structure_is_from": "our own calculations"}], "energy_above_that_mixture_meV_per_atom": 124}, "structure": {"cell": {"a": 3.452, "b": 10.69, "c": 6.953}, "sites": [["Zr", "4c", 0, 0.4644, 0.25], ["Mn", "8f", 0, 0.1671, 0.0561], ["Si", "4c", 0, 0.7402, 0.25], ["C", "4a", 0, 0, 0]], "relaxed_in": "r²SCAN", "before_relaxation": {"source": "a calculated one, made by putting other elements into a structure from the Materials Project or the Crystallography Open Database and relaxing it with the learned potential PET-OMat", "space_group": "Cmcm", "cell": {"a": 3.484, "b": 10.539, "c": 6.905}, "sites": [["Zr", "4c", 0, 0.4593, 0.25], ["Mn", "8f", 0, 0.167, 0.0587], ["Si", "4c", 0, 0.7397, 0.25], ["C", "4a", 0, 0, 0]]}}, "notes_on_the_results": {"notes": ["Through its 4 C, Zr shares edges with 4 Zr, and corners with 4 Zr (Zr–C–Zr 180°). That count leaves out Mn and Si.", "The formation energy is relative to ω-Zr (lower in r²SCAN than its usual form), antiferromagnetic δ-Mn (lower in r²SCAN than its usual form), diamond Si and graphite."]}, "run_times": {"relaxation_and_ground_state": ["The learned potential PET-OMat, first guess at the structure, which DFT may not use (10 atoms): 6 s on 4 vCPUs (AMD EPYC).", "r²SCAN single point, 10 runs (10 atoms): from 11 s (80 k-points, spin-polarised) to 30 s (240 k-points, spin-polarised, light settings) on 4 vCPUs (Intel Xeon), summing to 3.7 min.", "r²SCAN single point, 14 runs (spin-polarised): from 8 s (10 atoms, 240 k-points, light settings) to 31 s (10 atoms, 750 k-points) on 16 vCPUs (Intel Xeon), summing to 4.5 min.", "r²SCAN relaxation, 3 runs (spin-polarised, 7 steps): from 21 s (10 atoms, 300 k-points) to 28 s (20 atoms, 162 k-points) on 16 vCPUs (Intel Xeon), summing to 74 s.", "r²SCAN single point with band energies (20 atoms, 336 k-points, bands at 170 k-points, spin-polarised): 31 s on 16 vCPUs (Intel Xeon).", "Together these used 1.9 vCPU-hours."]}}